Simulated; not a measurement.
{"molecule": "MoCl5(OMe2)", "what": "How pentachloro(dimethyl ether)molybdenum ionises, takes up an electron and breaks into ions, in the gas", "formula": "C2H6Cl5MoO", "ligands": {"OMe2": "dimethyl ether"}, "about": "Each species is calculated as one molecule in vacuum, in its lowest form found. Molecules are chosen to fill series, and some have never been made.", "series": ["The ions of MCl5(OMe2), in the gas", "The ions of MoCl5L (L neutral), in the gas", "Ions by the loss of Cl from MCl5(OMe2), in the gas", "Ions by the loss of Cl from MoCl5L (L neutral), in the gas", "Ions by the loss of OMe2 from MCl5(OMe2), in the gas", "Ions by the loss of L from MoCl5L (L neutral), in the gas"], "method": {"program": "PySCF 2.15.1, with density fitting. Our own code converges most of its orbitals, by direct minimisation, moves the atoms, and does some of its sums in a faster order.", "structures": "Relaxed in ωB97X-D3(BJ) and def2-TZVP (def2-SVP on C and H past 12 atoms), with core potentials beyond Kr, and with diffuse s and p functions for an anion. Differences of its forces gave the harmonic vibrations. Hirshfeld's charges and spins rest on spherical, spin-restricted Hartree–Fock atoms in their ground configurations, with fractional fillings.", "search": "A neutral's shapes, conformers and spins were searched with the learned potential OrbMol-v2, and then with DFT. Each ion was relaxed in its likely spins, first in def2-SVP, from the neutral's structure, from forms that the potential proposed and, with up to 8 atoms, from stretched and bent ones. It's the lowest form that any start reached, even if its bonds changed. Other isomers weren't searched for, and may lie lower.", "energies": "Differences of single points on those structures, with all electrons and scalar relativity (X2C), in x2c-TZVPPall with diffuse s, p and d functions (on H, x2c-TZVPall with a diffuse s). Each electronic state is the lowest found in ωB97X-D3(BJ), and the other methods start from it. Open shells are unrestricted, and so is a singlet where that was found to lower it. The main method is ωB97M-V, whose VV10 term is added after convergence, and B2GP-PLYP is a double hybrid. Each species has the spin that is lowest in ωB97M-V, unless all three other functionals put another lower. PBE0, and r²SCAN more so, tend to spread a hole or an extra electron too widely, which makes such ions too stable. An anion counts only if it holds its electron, in ωB97M-V and at its own structure, since the energy of one that doesn't depends on the basis.", "shared_terms": "Every method's value includes the same spin–orbit shift, from two-component X2C with Boettger's screening, in a split-valence basis, with 30% exact and 70% non-collinear Slater exchange, whose spin part is scaled where a transition metal's spin would otherwise change. In tests that scaling itself lowered a state by up to 0.14 eV (2% of an ionisation energy), and which states had it isn't recorded. The shift can also miss much of a degenerate level's lowering, which matters most in small radicals of heavy metals. Adiabatic values and thresholds are for 0 K, with the same unscaled zero-point energies. Vertical ones have none. An affinity is positive where the anion lies below the neutral.", "neutrals_whose_search_was_refined_in_PBE0-D3(BJ)_in_dft": ["MoCl5(OMe2)", "MoCl5", "Me2O"]}, "checks_against_measurements": ["On 24 measured vertical ionisation energies of transition metals' compounds (d⁰ and d¹⁰ halides and oxides, metallocenes and two carbonyls), ωB97M-V is off by a mean of 0.22 eV (2.3%), which passes the limit of 5% that was set beforehand, as do its trends. It had no case like this one, so this counts as unchecked.", "On 23 measured adiabatic ionisation energies of transition metals' compounds (small oxides, carbonyls, Cp compounds and three monofluorides), ωB97M-V is off by a mean of 0.22 eV (2.9%), which passes the limit of 5% that was set beforehand, as do its trends. It had no case like this one, so this counts as unchecked.", "On 36 measured adiabatic electron affinities of transition metals' compounds (mostly oxides and carbonyls, with only two halides), ωB97M-V is off by a mean of 0.20 eV (9.8%), which passes the limit of 12% that was set beforehand, as do its trends. It had no case like this one, so this counts as unchecked.", "On 14 measured vertical detachment energies (two thirds of them of metal halides' closed-shell anions), ωB97M-V is off by a mean of 0.13 eV (2.7%), but that is too few to judge. It gave no value for 1 more. Its mean signed error is -2.0%, and its largest is 0.22 eV. Its differences between related molecules are 17% off, and 5 of the 5 that are clearly not zero have the right sign. The other methods' mean errors are PBE0-D3(BJ) 11.1% on 14, r²SCAN-D4 15.0% on 14, B2GP-PLYP-D3(BJ) 5.4% on 14, CCSD(T) 1.2% on 14.", "On 16 measured thresholds of dissociative ionisation (of halomethanes, three hydrides and three carbonyls), ωB97M-V is off by a mean of 0.25 eV (2.1%), which passes the limit of 3% that was set beforehand, as do its trends. It had no case like this one, so this counts as unchecked.", "Vertical affinities and the other thresholds have no check of their own."], "check_of_the_search": "120 of these molecules, of up to 25 atoms, were drawn at random and calculated again from other starts, with twice the search. Of 63 main-group ones, 59 kept their ionisation energies and adiabatic affinity within 0.05 eV (about 0.5% of an ionisation energy), and in 1 a value changed by over 0.2 eV or only one search found the ion. Of 57 with a transition metal, 54 kept their ionisation energies and adiabatic affinity within 0.05 eV (about 0.5% of an ionisation energy), and in none a value changed by over 0.2 eV or only one search found the ion.", "check_in_a_second_code": "Psi4 1.11 repeated ωB97M-V's single points for 56 small molecules drawn at random, from its own first guess and with no search for the electronic state. Of 99 adiabatic ionisation energies and affinities, 88 agree within 0.02 eV (about 0.2% of an ionisation energy, or 1% of an affinity), and 9 differ by over 0.1 eV. In 8 of those Psi4's total energies are the higher, as they would be if it stopped in a higher state. The median difference is 0.3 meV. ", "doubts": ["Some of these results are doubtful; see the notes after them."], "ionisation": {"vertical_ionisation_energy": {"eV": {"ωB97M-V": 9.1, "PBE0-D3(BJ)": 8.72, "r²SCAN-D4": 8.32, "B2GP-PLYP-D3(BJ)": 8.28}, "agreement": "They agree on its sign, and span 0.82 eV (9% of ωB97M-V's).", "of_which_eV": {"spin–orbit": 0.02}}, "adiabatic_ionisation_energy": {"eV": {"ωB97M-V": 8.93, "PBE0-D3(BJ)": 8.59, "r²SCAN-D4": 8.29, "B2GP-PLYP-D3(BJ)": 8.25}, "agreement": "They agree on its sign, and span 0.68 eV (8% of ωB97M-V's).", "of_which_eV": {"zero-point": 0.02, "spin–orbit": 0.02}}, "the_ion's_relaxation_from_the_neutral's_structure_in_ωB97M-V_eV": -0.2, "the_orbital_that_is_emptied_in_ωB97M-V": {"percent_on": {"Mo 4d": 59, "Cl 3p": 37}, "rms_radius_Å": 1.7, "without_that_electron_it_is_a": "singlet"}}, "attachment": {"vertical_electron_affinity": {"eV": {"ωB97M-V": 3.81, "PBE0-D3(BJ)": 3.51, "r²SCAN-D4": 3.23, "B2GP-PLYP-D3(BJ)": 3.37}, "agreement": "They agree on its sign, and span 0.58 eV (15% of ωB97M-V's).", "of_which_eV": {"spin–orbit": -0.01}}, "adiabatic_electron_affinity": {"eV": {"ωB97M-V": 4.15, "PBE0-D3(BJ)": 3.82, "r²SCAN-D4": 3.59, "B2GP-PLYP-D3(BJ)": 3.69}, "agreement": "They agree on its sign, and span 0.56 eV (13% of ωB97M-V's).", "of_which_eV": {"zero-point": 0.03, "spin–orbit": -0.01}}, "anion's_vertical_detachment_energy": {"eV": {"ωB97M-V": 4.31, "PBE0-D3(BJ)": 3.97, "r²SCAN-D4": 3.64, "B2GP-PLYP-D3(BJ)": 3.8}, "agreement": "They agree on its sign, and span 0.67 eV (16% of ωB97M-V's).", "of_which_eV": {"spin–orbit": -0.01}}, "the_ion's_relaxation_from_the_neutral's_structure_in_ωB97M-V_eV": -0.32, "the_extra_electron's_orbital_in_the_relaxed_anion_in_ωB97M-V": {"percent_on": {"Mo 4d": 65, "Cl 3p": 32}, "rms_radius_Å": 1.7, "without_that_electron_it_is_a": "doublet"}}, "breaking": {"a_threshold_is": "The least energy that an electron has to bring, for two parts at rest in their lowest forms. An ion can appear later than that, since no barrier or rate of breaking is calculated, and attachment happens only at the molecule's resonances, which aren't calculated either. A negative threshold means that the step gives out energy. To break a bond into neutrals or an ion pair, an electron usually has to excite the molecule first, which can take several eV more than the energy given. Only the breaks that are listed were calculated, and another, such as one within a ligand or the loss of H2 or HX, may need less.", "breaks": [{"parts": [{"species": "MoCl4(OMe2)", "name": "tetrachloro(dimethyl ether)molybdenum", "spins": {"MoCl4(OMe2)": "triplet", "MoCl4(OMe2)⁺": "doublet", "MoCl4(OMe2)⁻": "quartet"}, "in_ωB97M-V_eV": {"adiabatic ionisation energy": 8.38, "adiabatic electron affinity": 2.81}}, {"species": "Cl", "name": "chlorine atom", "spins": {"Cl": "doublet", "Cl⁺": "triplet", "Cl⁻": "singlet"}, "in_ωB97M-V_eV": {"adiabatic ionisation energy": 12.99, "adiabatic electron affinity": 3.59}}], "thresholds": [{"bond dissociation energy at 0 K": "MoCl5(OMe2) → MoCl4(OMe2) + Cl", "eV": {"ωB97M-V": 1.58, "PBE0-D3(BJ)": 1.79, "r²SCAN-D4": 2.06, "B2GP-PLYP-D3(BJ)": 1.95}, "agreement": "They agree on its sign, and span 0.48 eV (30% of ωB97M-V's).", "of_which_eV": {"zero-point": -0.04, "spin–orbit": -0.02}}, {"dissociative ionisation": "e⁻ + MoCl5(OMe2) → MoCl4(OMe2)⁺ + Cl + 2 e⁻", "eV": {"ωB97M-V": 9.97, "PBE0-D3(BJ)": 9.94, "r²SCAN-D4": 9.98, "B2GP-PLYP-D3(BJ)": 9.93}, "agreement": "They agree on its sign, and span 0.05 eV (1% of ωB97M-V's).", "of_which_eV": {"zero-point": -0.03, "spin–orbit": -0.02}, "dissociation_energy_of_MoCl5(OMe2)⁺_into_these_in_ωB97M-V_eV": 1.04}, {"dissociative ionisation": "e⁻ + MoCl5(OMe2) → MoCl4(OMe2) + Cl⁺ + 2 e⁻", "eV": {"ωB97M-V": 14.57, "PBE0-D3(BJ)": 14.76, "r²SCAN-D4": 15.09, "B2GP-PLYP-D3(BJ)": 14.84}, "agreement": "They agree on its sign, and span 0.52 eV (4% of ωB97M-V's).", "of_which_eV": {"zero-point": -0.04, "spin–orbit": 0.01}, "dissociation_energy_of_MoCl5(OMe2)⁺_into_these_in_ωB97M-V_eV": 5.64}, {"dissociative attachment": "e⁻ + MoCl5(OMe2) → MoCl4(OMe2)⁻ + Cl", "eV": {"ωB97M-V": -1.22, "PBE0-D3(BJ)": -0.8, "r²SCAN-D4": -0.38, "B2GP-PLYP-D3(BJ)": -0.59}, "agreement": "They agree on its sign, and span 0.84 eV (69% of ωB97M-V's).", "of_which_eV": {"zero-point": -0.08, "spin–orbit": -0.02}, "dissociation_energy_of_MoCl5(OMe2)⁻_into_these_in_ωB97M-V_eV": 2.93}, {"dissociative attachment": "e⁻ + MoCl5(OMe2) → MoCl4(OMe2) + Cl⁻", "eV": {"ωB97M-V": -2.0, "PBE0-D3(BJ)": -1.73, "r²SCAN-D4": -1.51, "B2GP-PLYP-D3(BJ)": -1.56}, "agreement": "They agree on its sign, and span 0.49 eV (24% of ωB97M-V's).", "of_which_eV": {"zero-point": -0.04, "spin–orbit": 0.02}, "dissociation_energy_of_MoCl5(OMe2)⁻_into_these_in_ωB97M-V_eV": 2.15}, {"ion pair": "e⁻ + MoCl5(OMe2) → MoCl4(OMe2)⁺ + Cl⁻ + e⁻", "eV": {"ωB97M-V": 6.38, "PBE0-D3(BJ)": 6.42, "r²SCAN-D4": 6.41, "B2GP-PLYP-D3(BJ)": 6.42}, "agreement": "They agree on its sign, and span 0.04 eV (1% of ωB97M-V's).", "of_which_eV": {"zero-point": -0.03, "spin–orbit": 0.02}}]}, {"parts": [{"species": "MoCl5", "name": "molybdenum pentachloride", "spins": {"MoCl5": "doublet", "MoCl5⁺": "singlet", "MoCl5⁻": "triplet"}, "in_ωB97M-V_eV": {"adiabatic ionisation energy": 9.47, "adiabatic electron affinity": 4.39}}, {"species": "Me2O", "name": "dimethyl ether", "spins": {"Me2O": "singlet", "Me2O⁺": "doublet"}, "in_ωB97M-V_eV": {"adiabatic ionisation energy": 9.73}, "notes": ["No form of Me2O⁻ was found that holds its electron and lies less than 1 eV above Me2O, in ωB97X-D3(BJ) and without zero-point energy."]}], "thresholds": [{"bond dissociation energy at 0 K": "MoCl5(OMe2) → MoCl5 + Me2O", "eV": {"ωB97M-V": 0.67, "PBE0-D3(BJ)": 0.6, "r²SCAN-D4": 0.64, "B2GP-PLYP-D3(BJ)": 0.72}, "agreement": "They agree on its sign, and span 0.12 eV (18% of ωB97M-V's).", "of_which_eV": {"zero-point": -0.08, "spin–orbit": 0.0}}, {"dissociative ionisation": "e⁻ + MoCl5(OMe2) → MoCl5⁺ + Me2O + 2 e⁻", "eV": {"ωB97M-V": 10.13, "PBE0-D3(BJ)": 9.77, "r²SCAN-D4": 9.52, "B2GP-PLYP-D3(BJ)": 9.6}, "agreement": "They agree on its sign, and span 0.61 eV (6% of ωB97M-V's).", "of_which_eV": {"zero-point": -0.07, "spin–orbit": 0.02}, "dissociation_energy_of_MoCl5(OMe2)⁺_into_these_in_ωB97M-V_eV": 1.2}, {"dissociative ionisation": "e⁻ + MoCl5(OMe2) → MoCl5 + Me2O⁺ + 2 e⁻", "eV": {"ωB97M-V": 10.4, "PBE0-D3(BJ)": 10.19, "r²SCAN-D4": 10.1, "B2GP-PLYP-D3(BJ)": 10.55}, "agreement": "They agree on its sign, and span 0.45 eV (4% of ωB97M-V's).", "of_which_eV": {"zero-point": -0.18, "spin–orbit": 0.0}, "dissociation_energy_of_MoCl5(OMe2)⁺_into_these_in_ωB97M-V_eV": 1.47}, {"dissociative attachment": "e⁻ + MoCl5(OMe2) → MoCl5⁻ + Me2O", "eV": {"ωB97M-V": -3.73, "PBE0-D3(BJ)": -3.49, "r²SCAN-D4": -3.25, "B2GP-PLYP-D3(BJ)": -3.26}, "agreement": "They agree on its sign, and span 0.48 eV (13% of ωB97M-V's).", "of_which_eV": {"zero-point": -0.1, "spin–orbit": 0.02}, "dissociation_energy_of_MoCl5(OMe2)⁻_into_these_in_ωB97M-V_eV": 0.43}, {"ion pair": "e⁻ + MoCl5(OMe2) → MoCl5⁻ + Me2O⁺ + e⁻", "eV": {"ωB97M-V": 6.01, "PBE0-D3(BJ)": 6.09, "r²SCAN-D4": 6.22, "B2GP-PLYP-D3(BJ)": 6.57}, "agreement": "They agree on its sign, and span 0.56 eV (9% of ωB97M-V's).", "of_which_eV": {"zero-point": -0.2, "spin–orbit": 0.02}}]}], "notes": ["In ωB97M-V the lowest dissociative ionisation here is e⁻ + MoCl5(OMe2) → MoCl4(OMe2)⁺ + Cl + 2 e⁻, at 9.97 eV. Another is lower in PBE0-D3(BJ), r²SCAN-D4 and B2GP-PLYP-D3(BJ).", "In ωB97M-V the lowest dissociative attachment here is e⁻ + MoCl5(OMe2) → MoCl5⁻ + Me2O, at -3.73 eV. It's the lowest in the other methods too."]}, "structures": [{"species": "MoCl5(OMe2)", "spin": "doublet", "⟨S²⟩_in_ωB97M-V": 0.76, "in_ωB97X-D3(BJ)": {"parts": [{"part": "Mo", "count": 1, "Hirshfeld_charge_e": 0.66, "Hirshfeld_spin": 0.79}, {"part": "Cl", "count": 2, "distances_Å": {"Mo–Cl": 2.3}, "Hirshfeld_charge_e": -0.21, "Hirshfeld_spin": 0.07}, {"part": "Cl", "count": 1, "distances_Å": {"Mo–Cl": 2.217}, "Hirshfeld_charge_e": -0.12, "Hirshfeld_spin": 0.07}, {"part": "Cl", "count": 2, "distances_Å": {"Mo–Cl": 2.257}, "Hirshfeld_charge_e": -0.14, "Hirshfeld_spin": -0.01}, {"part": "OMe2", "count": 1, "distances_Å": {"Mo–O": 2.271}, "Hirshfeld_charge_e": 0.17, "Hirshfeld_spin": 0.01}], "angles_degrees": {"Cl–Mo–Cl": [89, 90, 91, 99, 100, 161, 178], "Cl–Mo–O": [80, 81, 87, 90, 179]}, "zero_point_energy_eV": 2.456, "atoms_Å": "Mo 0.000 0.000 0.000; Cl 0.626 -1.962 1.025; Cl -1.913 -0.901 -0.666; Cl -0.554 2.014 -0.981; Cl 1.298 -0.503 -1.777; Cl -0.668 0.849 1.991; C 2.470 0.708 2.022; O 1.982 0.872 0.684; C 2.521 2.043 0.053; H 3.570 0.659 1.990; H 2.143 1.551 2.650; H 2.067 -0.233 2.410; H 2.088 2.947 0.509; H 3.615 2.037 0.173; H 2.261 2.002 -1.009"}}, {"species": "MoCl5(OMe2)⁺", "spin": "singlet", "spins_relaxed": ["singlet", "triplet"], "starts_relaxed": {"by the learned potential": 44, "by DFT": 5}, "in_ωB97X-D3(BJ)": {"parts": [{"part": "Mo", "count": 1, "Hirshfeld_charge_e": 0.78}, {"part": "Cl", "count": 4, "distances_Å": {"Mo–Cl": 2.23}, "Hirshfeld_charge_e": -0.02}, {"part": "Cl", "count": 1, "distances_Å": {"Mo–Cl": 2.157}, "Hirshfeld_charge_e": 0.07}, {"part": "OMe2", "count": 1, "distances_Å": {"Mo–O": 2.268}, "Hirshfeld_charge_e": 0.25}], "angles_degrees": {"Cl–Mo–Cl": [88, 89, 97, 98, 165], "Cl–Mo–O": [81, 82, 83, 179]}, "zero_point_energy_eV": 2.477, "atoms_Å": "Mo 0.000 0.000 0.000; Cl 0.917 -1.836 0.872; Cl -1.851 -0.888 -0.663; Cl -0.422 2.087 -0.678; Cl 1.183 -0.333 -1.860; Cl -0.679 0.600 2.043; C 2.433 0.828 2.050; O 1.966 0.901 0.682; C 2.623 1.976 -0.030; H 3.530 0.779 2.038; H 2.092 1.715 2.605; H 2.031 -0.083 2.504; H 2.293 2.944 0.377; H 3.709 1.857 0.092; H 2.362 1.900 -1.089"}}, {"species": "MoCl5(OMe2)⁻", "spin": "triplet", "⟨S²⟩_in_ωB97M-V": 2.01, "spins_relaxed": ["singlet", "triplet"], "electronic_energies_of_other_low_spins_over_this_one_eV": {"singlet": {"ωB97M-V": 0.35, "PBE0-D3(BJ)": 0.36, "r²SCAN-D4": 0.38, "B2GP-PLYP-D3(BJ)": 0.37, "note": "This is a mixture of spins (⟨S²⟩ is 1.00 in ωB97M-V), so the pure singlet's gap may differ much. It's probably about twice as large."}}, "starts_relaxed": {"by the learned potential": 44, "by DFT": 6}, "in_ωB97X-D3(BJ)": {"parts": [{"part": "Mo", "count": 1, "Hirshfeld_charge_e": 0.53, "Hirshfeld_spin": 1.64}, {"part": "Cl", "count": 2, "distances_Å": {"Mo–Cl": 2.389}, "Hirshfeld_charge_e": -0.36, "Hirshfeld_spin": 0.1}, {"part": "Cl", "count": 1, "distances_Å": {"Mo–Cl": 2.26}, "Hirshfeld_charge_e": -0.24, "Hirshfeld_spin": 0.06}, {"part": "Cl", "count": 2, "distances_Å": {"Mo–Cl": 2.333}, "Hirshfeld_charge_e": -0.3, "Hirshfeld_spin": 0.04}, {"part": "OMe2", "count": 1, "distances_Å": {"Mo–O": 2.274}, "Hirshfeld_charge_e": 0.04, "Hirshfeld_spin": 0.02}], "angles_degrees": {"Cl–Mo–Cl": [88, 89, 91, 92, 99, 161, 176], "Cl–Mo–O": [80, 82, 86, 89, 178]}, "zero_point_energy_eV": 2.428, "atoms_Å": "Mo 0.000 0.000 0.000; Cl 0.698 -2.017 1.074; Cl -1.936 -0.940 -0.692; Cl -0.545 2.101 -1.014; Cl 1.337 -0.489 -1.848; Cl -0.713 0.887 2.042; C 2.442 0.715 2.033; O 1.979 0.877 0.695; C 2.515 2.035 0.061; H 3.543 0.651 2.021; H 2.113 1.565 2.654; H 2.012 -0.216 2.415; H 2.099 2.945 0.524; H 3.614 2.020 0.159; H 2.226 1.998 -0.993"}}], "notes_on_the_results": {"doubts": ["ωB97M-V lies 0.43 eV outside the other functionals' range for e⁻ + MoCl5(OMe2) → MoCl4(OMe2)⁻ + Cl (and over 0.3 eV for the adiabatic ionisation energy, the adiabatic electron affinity, the anion's vertical detachment energy, the vertical ionisation energy and 1 more threshold), so the main value is unsure. In smaller compounds of transition metals where it did so, CCSD(T) usually lay towards the others."]}, "run_times": ["ωB97X-D3(BJ) relaxations of a neutral species, with its vibrations, and its single points in four functionals and with spin–orbit coupling, and its ions at that structure, its Hartree–Fock orbitals and its dipole in small fields, in PySCF, 3 runs (6 to 15 atoms): 1,375 to 4,664 s each on 8 vCPUs (AMD EPYC, Intel Xeon).", "search over the ions' shapes, conformers and spins, with the learned potential OrbMol-v2, 4 runs (6 to 15 atoms): 33 to 107 s each on 4 vCPUs (AMD EPYC, Intel Xeon).", "ωB97X-D3(BJ) relaxations of a cation, with its vibrations, and its single points in four functionals and with spin–orbit coupling, in PySCF, 3 runs (6 to 15 atoms): 1,246 to 2,793 s each on 8 vCPUs (AMD EPYC).", "ωB97X-D3(BJ) relaxations of an anion, with its vibrations, and its single points in four functionals and with spin–orbit coupling, in PySCF, 3 runs (6 to 15 atoms): 1,969 to 5,634 s each on 8 vCPUs (AMD EPYC).", "search over shapes, conformers and spins, with the learned potential OrbMol-v2 (14 atoms): 67 s on 4 vCPUs (AMD EPYC).", "ωB97X-D3(BJ) relaxations of a neutral species, with its vibrations, and its single points in four functionals and with spin–orbit coupling, and its ions at that structure, its Hartree–Fock orbitals and its dipole in small fields, in PySCF, 2 runs (1 to 9 atoms): 20 to 190 s each on 4 vCPUs (AMD EPYC).", "ωB97X-D3(BJ) relaxations of a cation, with its vibrations, and its single points in four functionals and with spin–orbit coupling, in PySCF, 2 runs (1 to 9 atoms): 14 to 198 s each on 4 vCPUs (AMD EPYC).", "ωB97X-D3(BJ) relaxations of an anion, with its vibrations, and its single points in four functionals and with spin–orbit coupling, in PySCF (1 atoms): 13 s on 4 vCPUs (AMD EPYC).", "ωB97X-D3(BJ) relaxations of an anion, in PySCF (9 atoms): 27 s on 4 vCPUs (AMD EPYC)."]}